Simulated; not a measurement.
{"material": "amorphous Ti₆₇Ta₂₈Pb₅ oxide", "nominal_atomic_percent": {"O": 67.64, "Pb": 1.62, "Ta": 9.06, "Ti": 21.68}, "how_its_cells_were_made": "The learned potential PET-MAD-S 1.6 cooled 6 melts of about 100 atoms (starting temperature 3400 to 4400 K) at 76 to 97 K/ps, with its pressure corrected to DFT's, to 45% of their starting temperature, and then to 300 K in a few ps. VASP, in r²SCAN+rVV10 without spin, then relaxed each glass's atoms and volume at 0 K. Springs kept the hot anions from pairing. So fast a quench leaves more disorder than a real glass has, and the composition may really crystallise or unmix.", "cell": "Number 5 of 6. One cell's values scatter about the glass's.", "atoms_in_the_cell": {"O": 70, "Pb": 1, "Ta": 10, "Ti": 22}, "structure": {"method": "A learned potential's quench, last relaxed in r²SCAN+rVV10 by our DFT code.", "cubic_cell_side_angstrom": 10.739, "positions_angstrom": {"O": [[7.78, 8.25, 7.71], [7.06, 5.86, 7.2], [7.71, 4.71, 9.21], [9.76, 3.76, 1.48], [3.76, 2.36, 9.72], [4.79, 6.86, 6.18], [0.17, 9.93, 4.04], [3.18, 8.56, 7.22], [1.54, 0.0, 6.23], [3.64, 4.89, 7.92], [5.62, 3.09, 7.99], [3.0, 0.87, 3.09], [7.12, 7.85, 5.12], [10.48, 7.45, 2.69], [4.65, 8.61, 3.52], [7.6, 0.06, 7.86], [9.36, 3.29, 3.97], [2.47, 0.22, 8.8], [7.7, 1.94, 6.0], [0.91, 0.29, 0.3], [10.22, 4.24, 9.91], [10.56, 2.09, 6.53], [8.54, 2.61, 8.5], [5.35, 5.87, 3.64], [8.42, 5.85, 1.98], [4.53, 2.16, 5.15], [6.38, 3.14, 3.35], [1.2, 3.33, 4.48], [9.62, 10.01, 1.65], [10.4, 0.51, 8.57], [6.13, 4.16, 5.83], [1.25, 2.54, 9.15], [1.72, 6.87, 5.72], [5.44, 0.26, 3.0], [0.68, 4.7, 7.0], [2.74, 6.48, 3.31], [10.01, 8.83, 9.89], [8.73, 4.15, 6.32], [7.1, 3.89, 0.87], [4.96, 4.94, 10.25], [9.43, 10.37, 6.35], [0.46, 8.34, 7.4], [2.0, 6.41, 8.49], [8.12, 9.97, 4.29], [5.89, 6.48, 1.44], [3.39, 4.78, 5.52], [7.47, 8.52, 2.48], [3.21, 6.61, 0.94], [4.83, 2.48, 1.38], [2.21, 4.64, 10.16], [6.1, 10.05, 5.74], [7.63, 7.16, 10.33], [5.08, 10.29, 8.95], [9.16, 1.51, 0.07], [3.51, 3.66, 3.1], [3.49, 0.14, 0.53], [9.83, 7.97, 5.33], [2.0, 8.61, 9.91], [0.62, 6.53, 0.26], [9.91, 6.45, 8.23], [7.74, 5.19, 4.13], [0.88, 5.14, 2.39], [1.61, 2.74, 1.03], [2.28, 8.8, 2.17], [6.72, 1.89, 10.08], [7.33, 9.83, 10.66], [4.46, 7.55, 9.33], [4.91, 8.78, 1.08], [10.41, 5.52, 4.78], [2.61, 2.65, 7.14]], "Pb": [[0.68, 1.54, 2.94]], "Ta": [[1.26, 1.17, 7.7], [3.68, 10.08, 2.2], [4.32, 3.37, 6.53], [5.28, 3.09, 10.45], [6.7, 8.25, 0.83], [8.1, 6.64, 8.61], [9.51, 9.03, 3.19], [6.29, 6.2, 5.33], [8.67, 3.29, 10.52], [3.5, 9.19, 8.89]], "Ti": [[6.26, 9.64, 4.01], [6.8, 5.07, 2.34], [10.5, 3.78, 5.64], [10.04, 10.6, 10.55], [8.95, 1.31, 7.27], [7.63, 3.28, 4.72], [4.32, 7.07, 2.49], [6.65, 0.19, 9.38], [7.76, 9.41, 6.27], [1.89, 4.2, 8.36], [2.3, 1.51, 10.57], [2.39, 4.67, 3.94], [0.23, 9.49, 5.94], [0.54, 7.67, 9.37], [9.68, 5.05, 3.03], [3.57, 6.04, 9.95], [3.1, 6.62, 6.87], [7.33, 3.87, 7.54], [1.41, 7.08, 1.91], [4.66, 2.16, 3.24], [0.69, 4.39, 0.57], [0.02, 6.7, 6.35]]}}, "density": {"method": "The volume that VASP's r²SCAN+rVV10 gave after the learned potential's quench.", "known_error": "It was 4% from the measured density (root mean square) in 45 oxide glasses and dense films.", "g_per_cm3": 5.62}, "thermal_conductivity": {"method": "Calculated by the harmonic theory of Allen and Feldman, in r²SCAN+rVV10 without spin, by our plane-wave PAW DFT code. That relaxed the cell's atoms again at its volume, to 0.003 eV/Å, and found its force constants by perturbation theory, at 500 eV and Γ. They were interpolated to 4×4×4 wavevectors, with the long-ranged forces of the Born charges. A mode's diffusivity sums its couplings to the others by the heat flux, and we gave that sum's delta function a Gaussian's standard deviation of 1.1 meV, which is four spacings of the lower half of the modes. The modes have Bose–Einstein statistics, and the structure is frozen at every temperature. Anharmonicity, the long free paths of sound waves, any electrons' heat and a film's interfaces are left out.", "known_error": "It usually reads low, and it failed its check on films. For about 55 bulk oxide glasses at room temperature, it gave a median 0.8 of the measured value, and 0.65 to 1.1 for eight in ten. About a quarter of those were measured as diffusivities, which we multiplied by our own heat capacities. For 19 oxide and nitride films the median was 0.8 too, but that range was 0.5 to 1.6, and it predicted the changes between one laboratory's films no better than assuming none. In–Zn and In–Ga–Zn oxides read 0.45 to 0.75, and no oxide of Hf or Zr could be checked. Other temperatures are nearly unchecked, and the cold values can be much lower still, as Si₃N₄'s was at 100 K.", "at_300_k_w_per_m_k": 0.95, "along_x_y_and_z_at_300_k_w_per_m_k": [0.954, 0.922, 0.972], "by_temperature_w_per_m_k": {"100 K": 0.424, "150 K": 0.623, "200 K": 0.769, "250 K": 0.874, "300 K": 0.95, "400 K": 1.04, "500 K": 1.1, "600 K": 1.13}}, "dielectric_response": {"method": "Perturbation theory in r²SCAN+rVV10 by our DFT code, on a shifted 2×2×2 mesh, with the ions' part from the harmonic modes at Γ. One soft mode can dominate that part in a cell.", "known_error": "These weren't themselves checked against measurements. In 356 oxide cells both constants were a median 2% above those of a method in VASP, whose static constant erred by about 25% against measured oxides. That one was 1.6 to 1.8 times too high for five of nine films with much La or Zr, and only 0.4 to 0.6 of the four highest measured constants, those of Nb₂O₅, SrTa₂O₆, LaLuO₃ and a bismuth borate.", "electronic_dielectric_constant": 5.29, "static_dielectric_constant": 36.1, "mean_born_charges_e": {"O": -2.65, "Pb": 3.38, "Ta": 6.5, "Ti": 5.32}}, "run_times": ["r²SCAN+rVV10 relaxation, perturbation theory with a field and Allen–Feldman sums in our DFT code (103 atoms): 521 s on 16 vCPUs (AMD EPYC)."]}